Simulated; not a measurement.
{"series": "added I, on bare Si(111), with adatoms and rest atoms (2×2)", "what_changes": "the coverage", "about": "These values are gathered from the members' own records, and the series may have further members that aren't given here. A pair of members is compared in the methods that have both. The methods disagree on it if two put it in opposite orders, each by more than any stated margin, and it's otherwise too close to tell if one is within that margin. Signs are counted likewise. A percentage is null where the mean size is within the margin. Agreement between methods doesn't show that they're right.", "quantities": [{"quantity": "the mean energy of 1/2 I₂(g) → I(surface), in eV", "methods_and_checks": ["r²SCAN+rVV10, on the lowest structures that a search on learned potentials and DFT's relaxations found. A mean or a change counts from the starting surface. RPBE, rev-vdW-DF2 and HSE06 are single points on the r²SCAN+rVV10 structures and lattice, and of those only rev-vdW-DF2 has dispersion. The cell keeps the untreated lattice, so a modified layer can be strained. Energies have no zero-point, thermal or spin–orbit terms, and none is a barrier. Against measurements, r²SCAN+rVV10 overbound atoms on metals by a mean 12% of their bonds (28% for halogens), where RPBE erred by 5%, and its shifts of levels were off by 38%. Both missed our marks. No binding energy was checked on a semiconductor."], "members": [{"member": "1.3 per nm², or 1/6 for each (1×1) cell of the unreconstructed face", "note": "Back bonds broken in the cell: 6. Added atoms that lie beneath a neighbour: 0. Atoms other than H, N, O, S and halogens that lie over 1.2 Å from the starting places that they best match: 2 Si (up to 3.8 Å). New bonds among the surface's own atoms: 6 Si–Si.", "r²SCAN+rVV10": -2.14, "RPBE": -1.58, "rev-vdW-DF2": -1.93, "HSE06": -1.96}, {"member": "2.6 per nm², or 1/3 for each (1×1) cell of the unreconstructed face", "note": "Back bonds broken in the cell: 6. Added atoms that lie beneath a neighbour: 0. Atoms other than H, N, O, S and halogens that lie over 1.2 Å from the starting places that they best match: 2 Si (up to 3.8 Å). New bonds among the surface's own atoms: 6 Si–Si.", "r²SCAN+rVV10": -2.09, "RPBE": -1.58, "rev-vdW-DF2": -1.89, "HSE06": -1.93}, {"member": "3.9 per nm², or 1/2 for each (1×1) cell of the unreconstructed face", "note": "Back bonds broken in the cell: 6. Added atoms that lie beneath a neighbour: 0. Atoms other than H, N, O, S and halogens that lie over 1.2 Å from the starting places that they best match: 2 Si (up to 3.8 Å). New bonds among the surface's own atoms: 4 Si–Si.", "r²SCAN+rVV10": -2.03, "RPBE": -1.58, "rev-vdW-DF2": -1.86, "HSE06": -1.9}, {"member": "5.2 per nm², or 2/3 for each (1×1) cell of the unreconstructed face", "note": "Back bonds broken in the cell: 7. Added atoms that lie beneath a neighbour: 0. Atoms other than H, N, O, S and halogens that lie over 1.2 Å from the starting places that they best match: 2 Si (up to 4.4 Å). New bonds among the surface's own atoms: 3 Si–Si.", "r²SCAN+rVV10": -1.96, "RPBE": -1.4, "rev-vdW-DF2": -1.82, "HSE06": -1.76}, {"member": "7.8 per nm², or 1 for each (1×1) cell of the unreconstructed face", "note": "Back bonds broken in the cell: 10. Added atoms that lie beneath a neighbour: 0. Atoms other than H, N, O, S and halogens that lie over 1.2 Å from the starting places that they best match: 3 Si (up to 5.4 Å). New bonds among the surface's own atoms: 4 Si–Si.", "r²SCAN+rVV10": -1.79, "RPBE": -1.13, "rev-vdW-DF2": -1.63, "HSE06": -1.55}, {"member": "10.4 per nm², or 4/3 for each (1×1) cell of the unreconstructed face", "note": "Back bonds broken in the cell: 14. Added atoms that lie beneath a neighbour: 1. Atoms other than H, N, O, S and halogens that lie over 1.2 Å from the starting places that they best match: 5 Si (up to 6.6 Å; 3 lifted by over 1.5 Å, and at most 4.7). New bonds among the surface's own atoms: 4 Si–Si. DFT also reached a lower structure, which doesn't count, as SiI₄ had come off it. The lowest that doesn't count lies 0.20 eV a cell below this one (under 1% of the first reaction's size).", "r²SCAN+rVV10": -1.33, "RPBE": -0.77, "rev-vdW-DF2": -1.23, "HSE06": -1.09}, {"member": "11.7 per nm², or 3/2 for each (1×1) cell of the unreconstructed face", "note": "Back bonds broken in the cell: 15. Added atoms that lie beneath a neighbour: 3. Atoms other than H, N, O, S and halogens that lie over 1.2 Å from the starting places that they best match: 9 Si (up to 3.9 Å; 3 lifted by over 1.5 Å, and at most 3.8). With so many moved, another matching of the atoms could give far fewer broken and new bonds. New bonds among the surface's own atoms: 3 Si–Si.", "r²SCAN+rVV10": -1.16, "RPBE": -0.7, "rev-vdW-DF2": -1.08, "HSE06": -0.9}], "agreement": {"margin": 0.03, "all methods": {"on_each_member's_sign": {"agree": 7, "disagree": 0}, "on_each_pair's_order": {"agree": 18, "disagree": 0, "too_close_to_tell": 3}}, "RPBE against r²SCAN+rVV10": {"on_each_member's_sign": {"agree": 7, "disagree": 0}, "on_each_pair's_order": {"agree": 18, "disagree": 0, "too_close_to_tell": 3}, "mean_difference": 0.537, "mean_absolute_difference_as_percent_of_the_mean_size": 30.1, "mean_absolute_difference_in_changes_between_members_as_percent_of_their_mean_size": 18.7}, "rev-vdW-DF2 against r²SCAN+rVV10": {"on_each_member's_sign": {"agree": 7, "disagree": 0}, "on_each_pair's_order": {"agree": 20, "disagree": 0, "too_close_to_tell": 1}, "mean_difference": 0.151, "mean_absolute_difference_as_percent_of_the_mean_size": 8.5, "mean_absolute_difference_in_changes_between_members_as_percent_of_their_mean_size": 13.2}, "HSE06 against r²SCAN+rVV10": {"on_each_member's_sign": {"agree": 7, "disagree": 0}, "on_each_pair's_order": {"agree": 19, "disagree": 0, "too_close_to_tell": 2}, "mean_difference": 0.201, "mean_absolute_difference_as_percent_of_the_mean_size": 11.3, "mean_absolute_difference_in_changes_between_members_as_percent_of_their_mean_size": 13.0}}}, {"quantity": "the rise of the vacuum level over the slab's inside, in eV", "methods_and_checks": ["r²SCAN+rVV10, on the lowest structures that a search on learned potentials and DFT's relaxations found. A mean or a change counts from the starting surface. RPBE, rev-vdW-DF2 and HSE06 are single points on the r²SCAN+rVV10 structures and lattice, and of those only rev-vdW-DF2 has dispersion. The cell keeps the untreated lattice, so a modified layer can be strained. Energies have no zero-point, thermal or spin–orbit terms, and none is a barrier. Against measurements, r²SCAN+rVV10 overbound atoms on metals by a mean 12% of their bonds (28% for halogens), where RPBE erred by 5%, and its shifts of levels were off by 38%. Both missed our marks. No binding energy was checked on a semiconductor. A rebuilt layer's shift of levels depends on the structure that its search ended in, which all the methods share. In 76 such layers a second search moved it by a mean 22% (0.24 eV) in r²SCAN+rVV10, and by up to 2 eV, with a change of sign. It moved 78 plain overlayers' shifts by a mean 4%, and seven of those by 0.05 to 0.5 eV."], "members": [{"member": "1.3 per nm², or 1/6 for each (1×1) cell of the unreconstructed face", "r²SCAN+rVV10": 0.09, "RPBE": 0.1, "rev-vdW-DF2": 0.1, "HSE06": 0.14}, {"member": "2.6 per nm², or 1/3 for each (1×1) cell of the unreconstructed face", "r²SCAN+rVV10": 0.16, "RPBE": 0.17, "rev-vdW-DF2": 0.18, "HSE06": 0.24}, {"member": "3.9 per nm², or 1/2 for each (1×1) cell of the unreconstructed face", "r²SCAN+rVV10": 0.24, "RPBE": 0.25, "rev-vdW-DF2": 0.26, "HSE06": 0.34}, {"member": "5.2 per nm², or 2/3 for each (1×1) cell of the unreconstructed face", "r²SCAN+rVV10": 0.23, "RPBE": 0.2, "rev-vdW-DF2": 0.23, "HSE06": 0.34}, {"member": "7.8 per nm², or 1 for each (1×1) cell of the unreconstructed face", "r²SCAN+rVV10": 0.25, "RPBE": 0.19, "rev-vdW-DF2": 0.25, "HSE06": 0.38}, {"member": "10.4 per nm², or 4/3 for each (1×1) cell of the unreconstructed face", "r²SCAN+rVV10": 0.16, "RPBE": 0.15, "rev-vdW-DF2": 0.17, "HSE06": 0.28}, {"member": "11.7 per nm², or 3/2 for each (1×1) cell of the unreconstructed face", "r²SCAN+rVV10": 0.91, "RPBE": 0.86, "rev-vdW-DF2": 0.9, "HSE06": 1.08}], "agreement": {"margin": 0.03, "all methods": {"on_each_member's_sign": {"agree": 7, "disagree": 0}, "on_each_pair's_order": {"agree": 15, "disagree": 1, "too_close_to_tell": 5}}, "RPBE against r²SCAN+rVV10": {"on_each_member's_sign": {"agree": 7, "disagree": 0}, "on_each_pair's_order": {"agree": 15, "disagree": 0, "too_close_to_tell": 6}, "mean_difference": -0.0171, "mean_absolute_difference_as_percent_of_the_mean_size": 8.8, "mean_absolute_difference_in_changes_between_members_as_percent_of_their_mean_size": 13.6}, "rev-vdW-DF2 against r²SCAN+rVV10": {"on_each_member's_sign": {"agree": 7, "disagree": 0}, "on_each_pair's_order": {"agree": 17, "disagree": 0, "too_close_to_tell": 4}, "mean_difference": 0.00714, "mean_absolute_difference_as_percent_of_the_mean_size": 3.4, "mean_absolute_difference_in_changes_between_members_as_percent_of_their_mean_size": 5.1}, "HSE06 against r²SCAN+rVV10": {"on_each_member's_sign": {"agree": 7, "disagree": 0}, "on_each_pair's_order": {"agree": 17, "disagree": 0, "too_close_to_tell": 4}, "mean_difference": 0.109, "mean_absolute_difference_as_percent_of_the_mean_size": 37.3, "mean_absolute_difference_in_changes_between_members_as_percent_of_their_mean_size": 17.6}}}, {"quantity": "the energy to take off SiI(g), in eV", "methods_and_checks": ["r²SCAN+rVV10. Each value is one local removal from the lowest structure that a search found, with ligands from within 5 Å. What stays behind was only relaxed, so a value is an upper bound, and can jump by several eV between members with the atom that was within reach and how well its hole heals. All the methods share those structures, so their agreement doesn't make such a jump a trend in etching. None has been checked against a measurement. RPBE, rev-vdW-DF2 and HSE06 are single points on the r²SCAN+rVV10 structures and lattice, and of those only rev-vdW-DF2 has dispersion. The cell keeps the untreated lattice, so a modified layer can be strained. Energies have no zero-point, thermal or spin–orbit terms, and none is a barrier."], "members": [{"member": "1.3 per nm², or 1/6 for each (1×1) cell of the unreconstructed face", "note": "Bonds cut: 4 Si–Si and 1 Si–I. It had none of its 1 ligand, and took 1 from other atoms.", "r²SCAN+rVV10": 4.91, "RPBE": 4.34, "rev-vdW-DF2": 5.1, "HSE06": 4.58}, {"member": "2.6 per nm², or 1/3 for each (1×1) cell of the unreconstructed face", "note": "Bonds cut: 3 Si–Si. It had 1 of its 1 ligand already.", "r²SCAN+rVV10": 4.68, "RPBE": 4.15, "rev-vdW-DF2": 4.63, "HSE06": 4.5}, {"member": "3.9 per nm², or 1/2 for each (1×1) cell of the unreconstructed face", "note": "Bonds cut: 3 Si–Si. It had 1 of its 1 ligand already.", "r²SCAN+rVV10": 4.71, "RPBE": 4.16, "rev-vdW-DF2": 4.68, "HSE06": 4.51}, {"member": "5.2 per nm², or 2/3 for each (1×1) cell of the unreconstructed face", "note": "Bonds cut: 2 Si–Si and 1 Si–I. It had none of its 1 ligand, and took 1 from other atoms.", "r²SCAN+rVV10": 3.88, "RPBE": 2.99, "rev-vdW-DF2": 3.8, "HSE06": 3.53}, {"member": "7.8 per nm², or 1 for each (1×1) cell of the unreconstructed face", "note": "Bonds cut: 3 Si–Si. It had 1 of its 1 ligand already.", "r²SCAN+rVV10": 4.61, "RPBE": 3.22, "rev-vdW-DF2": 4.12, "HSE06": 4.15}], "agreement": {"margin": 0.03, "all methods": {"on_each_member's_sign": {"agree": 5, "disagree": 0}, "on_each_pair's_order": {"agree": 9, "disagree": 0, "too_close_to_tell": 1}}, "RPBE against r²SCAN+rVV10": {"on_each_member's_sign": {"agree": 5, "disagree": 0}, "on_each_pair's_order": {"agree": 9, "disagree": 0, "too_close_to_tell": 1}, "mean_difference": -0.786, "mean_absolute_difference_as_percent_of_the_mean_size": 17.2, "mean_absolute_difference_in_changes_between_members_as_percent_of_their_mean_size": 95.4}, "rev-vdW-DF2 against r²SCAN+rVV10": {"on_each_member's_sign": {"agree": 5, "disagree": 0}, "on_each_pair's_order": {"agree": 9, "disagree": 0, "too_close_to_tell": 1}, "mean_difference": -0.092, "mean_absolute_difference_as_percent_of_the_mean_size": 3.7, "mean_absolute_difference_in_changes_between_members_as_percent_of_their_mean_size": 65.3}, "HSE06 against r²SCAN+rVV10": {"on_each_member's_sign": {"agree": 5, "disagree": 0}, "on_each_pair's_order": {"agree": 9, "disagree": 0, "too_close_to_tell": 1}, "mean_difference": -0.304, "mean_absolute_difference_as_percent_of_the_mean_size": 6.7, "mean_absolute_difference_in_changes_between_members_as_percent_of_their_mean_size": 32.9}}}, {"quantity": "the energy to take off SiI₂(g), in eV", "methods_and_checks": ["r²SCAN+rVV10. Each value is one local removal from the lowest structure that a search found, with ligands from within 5 Å. What stays behind was only relaxed, so a value is an upper bound, and can jump by several eV between members with the atom that was within reach and how well its hole heals. All the methods share those structures, so their agreement doesn't make such a jump a trend in etching. None has been checked against a measurement. RPBE, rev-vdW-DF2 and HSE06 are single points on the r²SCAN+rVV10 structures and lattice, and of those only rev-vdW-DF2 has dispersion. The cell keeps the untreated lattice, so a modified layer can be strained. Energies have no zero-point, thermal or spin–orbit terms, and none is a barrier."], "members": [{"member": "1.3 per nm², or 1/6 for each (1×1) cell of the unreconstructed face", "note": "Bonds cut: 4 Si–Si and 2 Si–I. It had none of its 2 ligands, and took 2 from other atoms.", "r²SCAN+rVV10": 4.93, "RPBE": 4.07, "rev-vdW-DF2": 5.08, "HSE06": 4.49}, {"member": "2.6 per nm², or 1/3 for each (1×1) cell of the unreconstructed face", "note": "Bonds cut: 3 Si–Si and 1 Si–I. It had 1 of its 2 ligands, and took 1 from other atoms.", "r²SCAN+rVV10": 4.63, "RPBE": 3.75, "rev-vdW-DF2": 4.54, "HSE06": 4.3}, {"member": "3.9 per nm², or 1/2 for each (1×1) cell of the unreconstructed face", "note": "Bonds cut: 3 Si–Si and 1 Si–I. It had 1 of its 2 ligands, and took 1 from other atoms.", "r²SCAN+rVV10": 4.67, "RPBE": 3.76, "rev-vdW-DF2": 4.62, "HSE06": 4.32}, {"member": "5.2 per nm², or 2/3 for each (1×1) cell of the unreconstructed face", "note": "Bonds cut: 2 Si–I and 2 Si–Si. It had none of its 2 ligands, and took 2 from other atoms.", "r²SCAN+rVV10": 3.72, "RPBE": 2.37, "rev-vdW-DF2": 3.6, "HSE06": 3.19}, {"member": "7.8 per nm², or 1 for each (1×1) cell of the unreconstructed face", "note": "Bonds cut: 3 Si–Si and 1 Si–I. It had 1 of its 2 ligands, and took 1 from other atoms.", "r²SCAN+rVV10": 3.38, "RPBE": 1.2, "rev-vdW-DF2": 2.74, "HSE06": 2.57}, {"member": "10.4 per nm², or 4/3 for each (1×1) cell of the unreconstructed face", "note": "Bonds cut: 1 Si–Si and 1 Si–I. It had 2 of its 2 ligands already.", "r²SCAN+rVV10": 1.89, "RPBE": 0.42, "rev-vdW-DF2": 1.6, "HSE06": 1.17}], "agreement": {"margin": 0.03, "all methods": {"on_each_member's_sign": {"agree": 6, "disagree": 0}, "on_each_pair's_order": {"agree": 14, "disagree": 0, "too_close_to_tell": 1}}, "RPBE against r²SCAN+rVV10": {"on_each_member's_sign": {"agree": 6, "disagree": 0}, "on_each_pair's_order": {"agree": 14, "disagree": 0, "too_close_to_tell": 1}, "mean_difference": -1.27, "mean_absolute_difference_as_percent_of_the_mean_size": 32.9, "mean_absolute_difference_in_changes_between_members_as_percent_of_their_mean_size": 44.1}, "rev-vdW-DF2 against r²SCAN+rVV10": {"on_each_member's_sign": {"agree": 6, "disagree": 0}, "on_each_pair's_order": {"agree": 15, "disagree": 0}, "mean_difference": -0.173, "mean_absolute_difference_as_percent_of_the_mean_size": 5.8, "mean_absolute_difference_in_changes_between_members_as_percent_of_their_mean_size": 23.5}, "HSE06 against r²SCAN+rVV10": {"on_each_member's_sign": {"agree": 6, "disagree": 0}, "on_each_pair's_order": {"agree": 14, "disagree": 0, "too_close_to_tell": 1}, "mean_difference": -0.53, "mean_absolute_difference_as_percent_of_the_mean_size": 13.7, "mean_absolute_difference_in_changes_between_members_as_percent_of_their_mean_size": 18.0}}}, {"quantity": "the energy to take off SiI₄(g), in eV", "methods_and_checks": ["r²SCAN+rVV10. Each value is one local removal from the lowest structure that a search found, with ligands from within 5 Å. What stays behind was only relaxed, so a value is an upper bound, and can jump by several eV between members with the atom that was within reach and how well its hole heals. All the methods share those structures, so their agreement doesn't make such a jump a trend in etching. None has been checked against a measurement. RPBE, rev-vdW-DF2 and HSE06 are single points on the r²SCAN+rVV10 structures and lattice, and of those only rev-vdW-DF2 has dispersion. The cell keeps the untreated lattice, so a modified layer can be strained. Energies have no zero-point, thermal or spin–orbit terms, and none is a barrier."], "members": [{"member": "5.2 per nm², or 2/3 for each (1×1) cell of the unreconstructed face", "note": "Bonds cut: 4 Si–Si and 4 Si–I. It had none of its 4 ligands, and took 4 from other atoms. With the rest in its lowest known form it would be 5.10 eV in r²SCAN+rVV10.", "r²SCAN+rVV10": 6.69, "RPBE": 4.8, "rev-vdW-DF2": 6.68, "HSE06": 5.94}, {"member": "7.8 per nm², or 1 for each (1×1) cell of the unreconstructed face", "note": "Bonds cut: 3 Si–Si and 3 Si–I. It had 1 of its 4 ligands, and took 3 from other atoms. With the rest in its lowest known form it would be 3.96 eV in r²SCAN+rVV10.", "r²SCAN+rVV10": 4.11, "RPBE": 1.46, "rev-vdW-DF2": 3.56, "HSE06": 3.09}, {"member": "10.4 per nm², or 4/3 for each (1×1) cell of the unreconstructed face", "note": "Bonds cut: 1 Si–Si and 1 Si–I. It had 3 of its 4 ligands, and took 1 from other atoms.", "r²SCAN+rVV10": 0.87, "RPBE": -1.26, "rev-vdW-DF2": 0.96, "HSE06": -0.1}, {"member": "11.7 per nm², or 3/2 for each (1×1) cell of the unreconstructed face", "note": "Bonds cut: 2 Si–I. It had 4 of its 4 ligands already. With the rest in its lowest known form it would be -1.67 eV in r²SCAN+rVV10.", "r²SCAN+rVV10": 1.28, "RPBE": -0.41, "rev-vdW-DF2": 1.51, "HSE06": 0.08}], "agreement": {"margin": 0.03, "all methods": {"on_each_member's_sign": {"agree": 2, "disagree": 2}, "on_each_pair's_order": {"agree": 6, "disagree": 0}}, "RPBE against r²SCAN+rVV10": {"on_each_member's_sign": {"agree": 2, "disagree": 2}, "on_each_pair's_order": {"agree": 6, "disagree": 0}, "mean_difference": -2.09, "mean_absolute_difference_as_percent_of_the_mean_size": 64.6, "mean_absolute_difference_in_changes_between_members_as_percent_of_their_mean_size": 15.4}, "rev-vdW-DF2 against r²SCAN+rVV10": {"on_each_member's_sign": {"agree": 4, "disagree": 0}, "on_each_pair's_order": {"agree": 6, "disagree": 0}, "mean_difference": -0.06, "mean_absolute_difference_as_percent_of_the_mean_size": 6.8, "mean_absolute_difference_in_changes_between_members_as_percent_of_their_mean_size": 12.0}, "HSE06 against r²SCAN+rVV10": {"on_each_member's_sign": {"agree": 3, "disagree": 1}, "on_each_pair's_order": {"agree": 6, "disagree": 0}, "mean_difference": -0.985, "mean_absolute_difference_as_percent_of_the_mean_size": 30.4, "mean_absolute_difference_in_changes_between_members_as_percent_of_their_mean_size": 6.9}}}, {"quantity": "the energy to take off SiI₃(g), in eV", "methods_and_checks": ["r²SCAN+rVV10. Each value is one local removal from the lowest structure that a search found, with ligands from within 5 Å. What stays behind was only relaxed, so a value is an upper bound, and can jump by several eV between members with the atom that was within reach and how well its hole heals. All the methods share those structures, so their agreement doesn't make such a jump a trend in etching. None has been checked against a measurement. RPBE, rev-vdW-DF2 and HSE06 are single points on the r²SCAN+rVV10 structures and lattice, and of those only rev-vdW-DF2 has dispersion. The cell keeps the untreated lattice, so a modified layer can be strained. Energies have no zero-point, thermal or spin–orbit terms, and none is a barrier."], "members": [{"member": "10.4 per nm², or 4/3 for each (1×1) cell of the unreconstructed face", "note": "Bonds cut: 2 Si–Si and 1 Si–I. It had 2 of its 3 ligands, and took 1 from other atoms. Its own record lists a doubt.", "r²SCAN+rVV10": 1.38, "RPBE": -0.04, "rev-vdW-DF2": 1.57, "HSE06": 0.77}, {"member": "11.7 per nm², or 3/2 for each (1×1) cell of the unreconstructed face", "note": "Bonds cut: 1 Si–I. It had 3 of its 3 ligands already.", "r²SCAN+rVV10": 1.15, "RPBE": -0.16, "rev-vdW-DF2": 1.33, "HSE06": 0.21}], "agreement": {"margin": 0.03, "all methods": {"on_each_member's_sign": {"agree": 0, "disagree": 2}, "on_each_pair's_order": {"agree": 1, "disagree": 0}}, "RPBE against r²SCAN+rVV10": {"on_each_member's_sign": {"agree": 0, "disagree": 2}, "on_each_pair's_order": {"agree": 1, "disagree": 0}, "mean_difference": -1.36, "mean_absolute_difference_as_percent_of_the_mean_size": 107.9, "mean_absolute_difference_in_changes_between_members_as_percent_of_their_mean_size": 47.8}, "rev-vdW-DF2 against r²SCAN+rVV10": {"on_each_member's_sign": {"agree": 2, "disagree": 0}, "on_each_pair's_order": {"agree": 1, "disagree": 0}, "mean_difference": 0.185, "mean_absolute_difference_as_percent_of_the_mean_size": 14.6, "mean_absolute_difference_in_changes_between_members_as_percent_of_their_mean_size": 4.3}, "HSE06 against r²SCAN+rVV10": {"on_each_member's_sign": {"agree": 2, "disagree": 0}, "on_each_pair's_order": {"agree": 1, "disagree": 0}, "mean_difference": -0.775, "mean_absolute_difference_as_percent_of_the_mean_size": 61.3, "mean_absolute_difference_in_changes_between_members_as_percent_of_their_mean_size": 143.5}}}]}